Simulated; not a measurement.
{"formula": "NaBaPO4", "space_group": "P3m1", "property": "relaxed structure and formation energy", "method": {"name": "r²SCAN", "program": "dft", "known_error": "On oxides and halides in our tests, it missed measured formation enthalpies by 0.07 eV per atom and volumes by 1% on average. Its competing phases and elements may have used any of our builds. Put on one zero, their energies agreed within 0.13 meV per atom in nine of ten, but about one magnetic run in fifty ended in another state."}, "notes": ["A learned potential took the relaxation's first steps, and DFT finished it. No distortion of lower symmetry was looked for, except any that an order of spins or orbitals brings, so the crystal may be unstable against one.", "The hull is built from a list of measured and predicted phases of these elements, in the same method. Most of those were relaxed by a learned potential and then loosely by DFT, which in a few left the potential's cell as it was.", "A label such as Na1 counts that element's sites, in the structure's order.", "The formation energy is relative to bcc Na, bcc Ba, black P (measured enthalpies usually start from red P or else from white P, which lies higher) and O₂ molecules.", "The relaxed crystal is itself among the listed phases, one from the Materials Project.", "The gap in r²SCAN is typically 20 to 30% too narrow, by our tests."], "caution": "Some of these results are doubtful; see the notes after them.", "structure": {"cell": {"a": 5.598, "c": 7.278}, "sites": [["Na", "1a", 0, 0, 0], ["Na", "1b", "1/3", "2/3", 0.1913], ["Ba", "1a", 0, 0, 0.4826], ["Ba", "1c", "2/3", "1/3", 0.8419], ["P", "1b", "1/3", "2/3", 0.7089], ["P", "1c", "2/3", "1/3", 0.2739], ["O", "1b", "1/3", "2/3", 0.4994], ["O", "1c", "2/3", "1/3", 0.4844], ["O", "3d", 0.1838, 0.8162, 0.7853], ["O", "3d", 0.8153, 0.1847, 0.1958]], "relaxed_in": "r²SCAN", "before_relaxation": {"source": "a calculated one from the Materials Project", "space_group": "P3m1", "cell": {"a": 5.697, "c": 7.313}, "sites": [["Na", "1a", 0, 0, 0], ["Na", "1b", "1/3", "2/3", 0.1823], ["Ba", "1a", 0, 0, 0.4804], ["Ba", "1c", "2/3", "1/3", 0.84], ["P", "1b", "1/3", "2/3", 0.7078], ["P", "1c", "2/3", "1/3", 0.2724], ["O", "1b", "1/3", "2/3", 0.4977], ["O", "1c", "2/3", "1/3", 0.4832], ["O", "3d", 0.185, 0.815, 0.7854], ["O", "3d", 0.8141, 0.1859, 0.1938]]}}, "values": {"formation_energy_eV_per_atom": -2.858, "energy_above_hull_meV_per_atom": 0, "cohesive_energy_eV_per_atom": 5.41, "band_gap_eV": 5.5, "gap_is_direct": true, "least_direct_gap_eV": 5.5, "density_g_per_cm3": 4.29, "volume_Å3_per_atom": 14.11, "magnetic_order": "none", "dimensions_of_bonding": 3, "is_polar": true, "nearest_neighbours_Å": {"P–O": 1.52, "Na–O": 2.24, "Ba–O": 2.6}, "neighbours": {"Na1": "6 O (3 at 2.29 and 3 at 2.37 Å) [NaO₆ octahedron, angles 81 to 97°]", "Na2": "7 O (1 at 2.24 and 6 at 2.80 Å) [3 more O at 3.29 Å]", "Ba1": "12 O (3 at 2.75, 3 at 2.83 and 6 at 3.23 Å)", "Ba2": "10 O (1 at 2.60, 6 at 2.83 and 3 at 2.95 Å)", "P1 and P2": "4 O at 1.52 to 1.55 Å", "O1": "1 P at 1.52 Å, 1 Na at 2.24 Å and 3 Ba at 3.23 Å", "O2": "1 P at 1.53 Å and 4 Ba (1 at 2.60 and 3 at 3.23 Å)", "O3": "1 P at 1.55 Å, 1 Na at 2.37 Å and 3 Ba at 2.83 Å", "O4": "1 P at 1.55 Å, 3 Na (1 at 2.29 and 2 at 2.80 Å) and 2 Ba at 2.75 and 2.95 Å"}, "shortest_distances_of_other_pairs_Å": {"Ba–P": 3.14, "Na–Ba": 3.43, "Na–Na": 3.52}, "lowest_mixture_of_other_formulas": [{"formula": "Ba3(PO4)2", "space_group": "R-3m", "share_of_atoms": 0.619, "formation_energy_eV_per_atom": -3.151, "structure_is_from": "the Materials Project"}, {"formula": "Na3PO4", "space_group": "P-42_1c", "share_of_atoms": 0.381, "formation_energy_eV_per_atom": -2.371, "structure_is_from": "the Materials Project"}], "energy_above_that_mixture_meV_per_atom": -4}, "measured": ["Measured on BaNaPO4 (phase not stated): density 4.27 g/cm³ (Eu-doped)."], "notes_on_the_results": {"notes": ["Through its 6 O, Na1 shares faces with 5 Ba, edges with 3 Na, and corners with 6 P. Through its 7 O, Na2 shares faces with 3 Ba, edges with 3 Na, 3 Ba and 3 P, and corners with 6 Na and 1 P. Through its 12 O, Ba1 shares faces with 5 Na and 3 Ba, edges with 6 Ba and 6 P, and corners with 3 Ba. Through its 10 O, Ba2 shares faces with 3 Na, 3 Ba and 1 P, edges with 3 Na and 3 P, and corners with 9 Ba and 1 P. Through its 4 O, P1 shares edges with 6 Ba, and corners with 4 Na. Through its 4 O, P2 shares a face with 1 Ba, edges with 3 Na and 3 Ba, and corners with 3 Na and 1 Ba.", "Learned potentials relaxed some other structures of this formula and put them higher, and DFT didn't calculate them, so one may still be lower. The nearest is in space group Pnma, and is estimated to lie about 35 meV per atom higher.", "No moments survive from a start with parallel spins.", "The band gap is direct, at Γ."]}, "run_times": {"relaxation_and_ground_state": ["r²SCAN single point, 2 runs (14 atoms): 20 s (4×4×4 k-mesh, spin-polarised) and 28 s (240 k-points) on 4 vCPUs (Intel Xeon).", "r²SCAN relaxation (14 atoms, 4×4×4 k-mesh, 6 steps): 27 s on 4 vCPUs (Intel Xeon).", "r²SCAN single point with band energies, 2 runs (14 atoms, 4×4×4 k-mesh): 15 s (bands at 7 k-points) and 25 s (bands at 38 k-points) on 4 vCPUs (Intel Xeon).", "Together these used 7.7 vCPU-minutes."]}}